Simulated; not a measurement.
{"series": "On the (10-14) face of a dichloride of the CdCl₂ type, HCOOH hands one HCOO to a metal atom, and leaves with one of the surface's halogen atoms", "what_changes": "the compound", "about": "These values are gathered from the members' own records, and the series may have further members that aren't given here. A pair of members is compared in the methods that have both. The methods disagree on it if two put it in opposite orders, each by more than any stated margin, and it's otherwise too close to tell if one is within that margin. Signs are counted likewise. A percentage is null where the mean size is within the margin. Agreement between methods doesn't show that they're right.", "quantities": [{"quantity": "the barrier from the lowest earlier minimum on the surface to the saddle, in eV", "methods_and_checks": ["A model of a step in thermal atomic layer etching. Materials and reagents are varied systematically, so this pair needn't be a known or workable etch. A star marks what is bound to the surface. Each gas is the one written molecule, though some would condense or form dimers, as those of Al and Ga do strongly. Plane-wave PAW DFT on slabs in the DFT code, with no zero-point terms. A learned potential proposed the structures, r²SCAN+rVV10 converged them, and any other method is a single point on those. This sort missed our check against the temperatures at which chlorosilanes begin to exchange Cl for F on fluoride powders, which tests only an order. Over 14 cases, the path's highest point over the free reagent in r²SCAN+rVV10 put 16 of 22 like pairs (73%) in the measured order, where the mark was 75% and chance gives 50%. No other reagent or sort of surface was tested. Si(CH₃)₄, which doesn't react, lay above SiCl₄ on 5 of the 5 fluorides that have both values, where the mark was 5 of 6. No single step's measured barrier was found. RPBE has no dispersion term, so can put a state that dispersion binds, as it does a large adsorbed molecule, far too high. The methods' agreement is therefore also counted without it. A search with twice the effort and another seed led DFT to a highest saddle or a product over 0.1 eV lower in 8 of 28 repeated cases (by up to 1.19 eV), and to another sort of outcome in 3. On bare oxides alone, it found a lower one in 4 of 7. "], "members": [{"member": "CoCl₂", "note": "Cl* + HCOOH → HCOO* + HCl. H goes to a bridging Cl of the same Co atom. In r²SCAN+rVV10 this path's own products lie 0.3 eV above the saddle. HSE06-D3(BJ) is less sure here. Its own record lists a doubt.", "r²SCAN+rVV10": 0.95, "HSE06-D3(BJ)": 1.07, "rev-vdW-DF2": 0.93, "RPBE": 1.14, "ωB97M-V": 1.02}, {"member": "MgCl₂", "note": "Cl* + HCOOH → HCOO* + HCl. H goes to a bridging Cl of the same Mg atom. In r²SCAN+rVV10 this path's own products lie 0.3 eV above the saddle. Its own record lists a doubt.", "r²SCAN+rVV10": 0.74, "HSE06-D3(BJ)": 0.83, "rev-vdW-DF2": 0.72, "RPBE": 0.89, "ωB97M-V": 0.75}, {"member": "NiCl₂", "note": "Cl* + HCOOH → HCOO* + HCl. H goes to a bridging Cl of the same Ni atom. In r²SCAN+rVV10 this path's own products lie 0.3 eV above the saddle.", "r²SCAN+rVV10": 1.11, "HSE06-D3(BJ)": 1.2, "rev-vdW-DF2": 1.15, "RPBE": 1.3, "ωB97M-V": 1.08}], "agreement": {"margin": 0.03, "all methods but RPBE": {"on_each_member's_sign": {"agree": 3, "disagree": 0}, "on_each_pair's_order": {"agree": 3, "disagree": 0}}, "all methods": {"on_each_member's_sign": {"agree": 3, "disagree": 0}, "on_each_pair's_order": {"agree": 3, "disagree": 0}}, "HSE06-D3(BJ) against r²SCAN+rVV10": {"on_each_member's_sign": {"agree": 3, "disagree": 0}, "on_each_pair's_order": {"agree": 3, "disagree": 0}, "mean_difference": 0.1, "mean_absolute_difference_as_percent_of_the_mean_size": 10.7, "mean_absolute_difference_in_changes_between_members_as_percent_of_their_mean_size": 8.1}, "rev-vdW-DF2 against r²SCAN+rVV10": {"on_each_member's_sign": {"agree": 3, "disagree": 0}, "on_each_pair's_order": {"agree": 3, "disagree": 0}, "mean_difference": 0.0, "mean_absolute_difference_as_percent_of_the_mean_size": 2.9, "mean_absolute_difference_in_changes_between_members_as_percent_of_their_mean_size": 16.2}, "ωB97M-V against r²SCAN+rVV10": {"on_each_member's_sign": {"agree": 3, "disagree": 0}, "on_each_pair's_order": {"agree": 3, "disagree": 0}, "mean_difference": 0.0167, "mean_absolute_difference_as_percent_of_the_mean_size": 3.9, "mean_absolute_difference_in_changes_between_members_as_percent_of_their_mean_size": 27.0}, "RPBE against r²SCAN+rVV10": {"on_each_member's_sign": {"agree": 3, "disagree": 0}, "on_each_pair's_order": {"agree": 3, "disagree": 0}, "mean_difference": 0.177, "mean_absolute_difference_as_percent_of_the_mean_size": 18.9, "mean_absolute_difference_in_changes_between_members_as_percent_of_their_mean_size": 10.8}}}, {"quantity": "the saddle's energy from the gas, in eV", "methods_and_checks": ["A model of a step in thermal atomic layer etching. Materials and reagents are varied systematically, so this pair needn't be a known or workable etch. A star marks what is bound to the surface. Each gas is the one written molecule, though some would condense or form dimers, as those of Al and Ga do strongly. Plane-wave PAW DFT on slabs in the DFT code, with no zero-point terms. A learned potential proposed the structures, r²SCAN+rVV10 converged them, and any other method is a single point on those. This sort missed our check against the temperatures at which chlorosilanes begin to exchange Cl for F on fluoride powders, which tests only an order. Over 14 cases, the path's highest point over the free reagent in r²SCAN+rVV10 put 16 of 22 like pairs (73%) in the measured order, where the mark was 75% and chance gives 50%. No other reagent or sort of surface was tested. Si(CH₃)₄, which doesn't react, lay above SiCl₄ on 5 of the 5 fluorides that have both values, where the mark was 5 of 6. No single step's measured barrier was found. RPBE has no dispersion term, so can put a state that dispersion binds, as it does a large adsorbed molecule, far too high. The methods' agreement is therefore also counted without it. A search with twice the effort and another seed led DFT to a highest saddle or a product over 0.1 eV lower in 8 of 28 repeated cases (by up to 1.19 eV), and to another sort of outcome in 3. On bare oxides alone, it found a lower one in 4 of 7. "], "members": [{"member": "CoCl₂", "note": "Cl* + HCOOH → HCOO* + HCl. H goes to a bridging Cl of the same Co atom. In r²SCAN+rVV10 this path's own products lie 0.3 eV above the saddle. HSE06-D3(BJ) is less sure here. Its own record lists a doubt.", "r²SCAN+rVV10": 0.04, "HSE06-D3(BJ)": 0.25, "rev-vdW-DF2": 0.19, "RPBE": 0.91, "ωB97M-V": 0.13}, {"member": "MgCl₂", "note": "Cl* + HCOOH → HCOO* + HCl. H goes to a bridging Cl of the same Mg atom. In r²SCAN+rVV10 this path's own products lie 0.3 eV above the saddle. Its own record lists a doubt.", "r²SCAN+rVV10": -0.35, "HSE06-D3(BJ)": -0.2, "rev-vdW-DF2": -0.24, "RPBE": 0.37, "ωB97M-V": -0.31}, {"member": "NiCl₂", "note": "Cl* + HCOOH → HCOO* + HCl. H goes to a bridging Cl of the same Ni atom. In r²SCAN+rVV10 this path's own products lie 0.3 eV above the saddle.", "r²SCAN+rVV10": 0.09, "HSE06-D3(BJ)": 0.3, "rev-vdW-DF2": 0.32, "RPBE": 1.01, "ωB97M-V": 0.11}], "agreement": {"margin": 0.03, "all methods but RPBE": {"on_each_member's_sign": {"agree": 3, "disagree": 0}, "on_each_pair's_order": {"agree": 2, "disagree": 0, "too_close_to_tell": 1}}, "all methods": {"on_each_member's_sign": {"agree": 2, "disagree": 1}, "on_each_pair's_order": {"agree": 2, "disagree": 0, "too_close_to_tell": 1}}, "HSE06-D3(BJ) against r²SCAN+rVV10": {"on_each_member's_sign": {"agree": 3, "disagree": 0}, "on_each_pair's_order": {"agree": 3, "disagree": 0}, "mean_difference": 0.19, "mean_absolute_difference_as_percent_of_the_mean_size": 118.7, "mean_absolute_difference_in_changes_between_members_as_percent_of_their_mean_size": 13.6}, "rev-vdW-DF2 against r²SCAN+rVV10": {"on_each_member's_sign": {"agree": 3, "disagree": 0}, "on_each_pair's_order": {"agree": 3, "disagree": 0}, "mean_difference": 0.163, "mean_absolute_difference_as_percent_of_the_mean_size": 102.1, "mean_absolute_difference_in_changes_between_members_as_percent_of_their_mean_size": 27.3}, "ωB97M-V against r²SCAN+rVV10": {"on_each_member's_sign": {"agree": 3, "disagree": 0}, "on_each_pair's_order": {"agree": 2, "disagree": 0, "too_close_to_tell": 1}, "mean_difference": 0.05, "mean_absolute_difference_as_percent_of_the_mean_size": 31.2, "mean_absolute_difference_in_changes_between_members_as_percent_of_their_mean_size": 15.9}, "RPBE against r²SCAN+rVV10": {"on_each_member's_sign": {"agree": 2, "disagree": 1}, "on_each_pair's_order": {"agree": 3, "disagree": 0}, "mean_difference": 0.837, "mean_absolute_difference_as_percent_of_the_mean_size": 522.9, "mean_absolute_difference_in_changes_between_members_as_percent_of_their_mean_size": 45.5}}}, {"quantity": "the adsorption energy, in eV", "methods_and_checks": ["A model of a step in thermal atomic layer etching. Materials and reagents are varied systematically, so this pair needn't be a known or workable etch. A star marks what is bound to the surface. Each gas is the one written molecule, though some would condense or form dimers, as those of Al and Ga do strongly. Plane-wave PAW DFT on slabs in the DFT code, with no zero-point terms. A learned potential proposed the structures, r²SCAN+rVV10 converged them, and any other method is a single point on those. This sort missed our check against the temperatures at which chlorosilanes begin to exchange Cl for F on fluoride powders, which tests only an order. Over 14 cases, the path's highest point over the free reagent in r²SCAN+rVV10 put 16 of 22 like pairs (73%) in the measured order, where the mark was 75% and chance gives 50%. No other reagent or sort of surface was tested. Si(CH₃)₄, which doesn't react, lay above SiCl₄ on 5 of the 5 fluorides that have both values, where the mark was 5 of 6. No single step's measured barrier was found. RPBE has no dispersion term, so can put a state that dispersion binds, as it does a large adsorbed molecule, far too high. The methods' agreement is therefore also counted without it. A search with twice the effort and another seed led DFT to a highest saddle or a product over 0.1 eV lower in 8 of 28 repeated cases (by up to 1.19 eV), and to another sort of outcome in 3. On bare oxides alone, it found a lower one in 4 of 7. "], "members": [{"member": "CoCl₂", "note": "Cl* + HCOOH → HCOO* + HCl. HSE06-D3(BJ) is less sure here. Its own record lists a doubt.", "r²SCAN+rVV10": -0.92, "HSE06-D3(BJ)": -0.82, "rev-vdW-DF2": -0.75, "RPBE": -0.23, "ωB97M-V": -0.89}, {"member": "MgCl₂", "note": "Cl* + HCOOH → HCOO* + HCl. Its own record lists a doubt.", "r²SCAN+rVV10": -1.09, "HSE06-D3(BJ)": -1.03, "rev-vdW-DF2": -0.97, "RPBE": -0.52, "ωB97M-V": -1.05}, {"member": "NiCl₂", "note": "Cl* + HCOOH → HCOO* + HCl.", "r²SCAN+rVV10": -1.01, "HSE06-D3(BJ)": -0.89, "rev-vdW-DF2": -0.82, "RPBE": -0.3, "ωB97M-V": -0.97}], "agreement": {"margin": 0.03, "all methods but RPBE": {"on_each_member's_sign": {"agree": 3, "disagree": 0}, "on_each_pair's_order": {"agree": 3, "disagree": 0}}, "all methods": {"on_each_member's_sign": {"agree": 3, "disagree": 0}, "on_each_pair's_order": {"agree": 3, "disagree": 0}}, "HSE06-D3(BJ) against r²SCAN+rVV10": {"on_each_member's_sign": {"agree": 3, "disagree": 0}, "on_each_pair's_order": {"agree": 3, "disagree": 0}, "mean_difference": 0.0933, "mean_absolute_difference_as_percent_of_the_mean_size": 9.3, "mean_absolute_difference_in_changes_between_members_as_percent_of_their_mean_size": 35.3}, "rev-vdW-DF2 against r²SCAN+rVV10": {"on_each_member's_sign": {"agree": 3, "disagree": 0}, "on_each_pair's_order": {"agree": 3, "disagree": 0}, "mean_difference": 0.16, "mean_absolute_difference_as_percent_of_the_mean_size": 15.9, "mean_absolute_difference_in_changes_between_members_as_percent_of_their_mean_size": 41.2}, "ωB97M-V against r²SCAN+rVV10": {"on_each_member's_sign": {"agree": 3, "disagree": 0}, "on_each_pair's_order": {"agree": 3, "disagree": 0}, "mean_difference": 0.0367, "mean_absolute_difference_as_percent_of_the_mean_size": 3.6, "mean_absolute_difference_in_changes_between_members_as_percent_of_their_mean_size": 5.9}, "RPBE against r²SCAN+rVV10": {"on_each_member's_sign": {"agree": 3, "disagree": 0}, "on_each_pair's_order": {"agree": 3, "disagree": 0}, "mean_difference": 0.657, "mean_absolute_difference_as_percent_of_the_mean_size": 65.2, "mean_absolute_difference_in_changes_between_members_as_percent_of_their_mean_size": 82.4}}}, {"quantity": "the reaction energy, in eV", "methods_and_checks": ["A model of a step in thermal atomic layer etching. Materials and reagents are varied systematically, so this pair needn't be a known or workable etch. A star marks what is bound to the surface. Each gas is the one written molecule, though some would condense or form dimers, as those of Al and Ga do strongly. Plane-wave PAW DFT on slabs in the DFT code, with no zero-point terms. A learned potential proposed the structures, r²SCAN+rVV10 converged them, and any other method is a single point on those. This sort missed our check against the temperatures at which chlorosilanes begin to exchange Cl for F on fluoride powders, which tests only an order. Over 14 cases, the path's highest point over the free reagent in r²SCAN+rVV10 put 16 of 22 like pairs (73%) in the measured order, where the mark was 75% and chance gives 50%. No other reagent or sort of surface was tested. Si(CH₃)₄, which doesn't react, lay above SiCl₄ on 5 of the 5 fluorides that have both values, where the mark was 5 of 6. No single step's measured barrier was found. RPBE has no dispersion term, so can put a state that dispersion binds, as it does a large adsorbed molecule, far too high. The methods' agreement is therefore also counted without it. A search with twice the effort and another seed led DFT to a highest saddle or a product over 0.1 eV lower in 8 of 28 repeated cases (by up to 1.19 eV), and to another sort of outcome in 3. On bare oxides alone, it found a lower one in 4 of 7. "], "members": [{"member": "CoCl₂", "note": "Cl* + HCOOH → HCOO* + HCl. The surface after is in the lowest form that was found with the ligand on that atom, and not the path's own. r²SCAN+rVV10 chose that product, and in RPBE the path's own is lower. Its own record lists a doubt.", "r²SCAN+rVV10": 0.15, "rev-vdW-DF2": 0.22, "RPBE": 0.54, "ωB97M-V": 0.18}, {"member": "MgCl₂", "note": "Cl* + HCOOH → HCOO* + HCl. The surface after is in the lowest form that was found with the ligand on that atom, and not the path's own. Its own record lists a doubt.", "r²SCAN+rVV10": -0.17, "rev-vdW-DF2": -0.13, "RPBE": 0.14, "HSE06-D3(BJ)": -0.07, "ωB97M-V": -0.17}, {"member": "NiCl₂", "note": "Cl* + HCOOH → HCOO* + HCl.", "r²SCAN+rVV10": 0.37, "HSE06-D3(BJ)": 0.52, "rev-vdW-DF2": 0.49, "RPBE": 0.62, "ωB97M-V": 0.36}], "agreement": {"margin": 0.03, "all methods but RPBE": {"on_each_member's_sign": {"agree": 3, "disagree": 0}, "on_each_pair's_order": {"agree": 3, "disagree": 0}}, "all methods": {"on_each_member's_sign": {"agree": 2, "disagree": 1}, "on_each_pair's_order": {"agree": 3, "disagree": 0}}, "rev-vdW-DF2 against r²SCAN+rVV10": {"on_each_member's_sign": {"agree": 3, "disagree": 0}, "on_each_pair's_order": {"agree": 3, "disagree": 0}, "mean_difference": 0.0767, "mean_absolute_difference_as_percent_of_the_mean_size": 33.3, "mean_absolute_difference_in_changes_between_members_as_percent_of_their_mean_size": 14.8}, "ωB97M-V against r²SCAN+rVV10": {"on_each_member's_sign": {"agree": 3, "disagree": 0}, "on_each_pair's_order": {"agree": 3, "disagree": 0}, "mean_difference": 0.00667, "mean_absolute_difference_as_percent_of_the_mean_size": 5.8, "mean_absolute_difference_in_changes_between_members_as_percent_of_their_mean_size": 7.4}, "HSE06-D3(BJ) against r²SCAN+rVV10": {"on_each_member's_sign": {"agree": 2, "disagree": 0}, "on_each_pair's_order": {"agree": 1, "disagree": 0}, "mean_difference": 0.125, "mean_absolute_difference_as_percent_of_the_mean_size": 46.3, "mean_absolute_difference_in_changes_between_members_as_percent_of_their_mean_size": 9.3}, "RPBE against r²SCAN+rVV10": {"on_each_member's_sign": {"agree": 2, "disagree": 1}, "on_each_pair's_order": {"agree": 3, "disagree": 0}, "mean_difference": 0.317, "mean_absolute_difference_as_percent_of_the_mean_size": 137.7, "mean_absolute_difference_in_changes_between_members_as_percent_of_their_mean_size": 25.9}}}]}